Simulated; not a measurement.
{"formula": "Nb5In", "space_group": "P4/mmm", "property": "relaxed structure and formation energy", "method": {"name": "r²SCAN", "program": "dft", "known_error": "On alloys and other crystals with few anions or none in our tests, it missed measured formation enthalpies by 0.05 eV per atom and volumes by 1.5% on average. Its competing phases and elements may have used one too. Put on one zero, their energies agreed within 0.13 meV per atom in nine of ten, but about one magnetic run in fifty ended in another state."}, "notes": ["A learned potential took the relaxation's first steps, and DFT finished it. No distortion of lower symmetry was looked for, except any that an order of spins or orbitals brings, so the crystal may be unstable against one.", "The hull is built from a list of measured and predicted phases of these elements, in the same method. Most of those were relaxed by a learned potential and then loosely by DFT, which in a few left the potential's cell as it was.", "In our tests the cohesive energies of 22 transition metals missed by 0.4 eV per atom on average, and a compound carries its elements' errors in proportion.", "The states at the Fermi level are averaged over about 0.1 eV.", "A label such as Nb1 counts that element's sites, in the structure's order.", "The formation energy is relative to bcc Nb and tetragonal In.", "Our list of phases has no other structure of this formula, so none was compared."], "structure": {"cell": {"a": 3.416, "c": 9.558}, "sites": [["Nb", "1a", 0, 0, 0], ["Nb", "2g", 0, 0, 0.3218], ["Nb", "2h", 0.5, 0.5, 0.1696], ["In", "1d", 0.5, 0.5, 0.5]], "relaxed_in": "r²SCAN", "before_relaxation": {"source": "a calculated one from the Alexandria database", "space_group": "P4/mmm", "cell": {"a": 3.422, "c": 9.634}, "sites": [["Nb", "1a", 0, 0, 0], ["Nb", "2g", 0, 0, 0.3227], ["Nb", "2h", 0.5, 0.5, 0.1692], ["In", "1d", 0.5, 0.5, 0.5]]}}, "values": {"formation_energy_eV_per_atom": -0.042, "energy_above_hull_meV_per_atom": 15, "cohesive_energy_eV_per_atom": 5.8, "band_gap_eV": 0.0, "states_at_fermi_level_per_eV_per_atom": 0.74, "unenhanced_sommerfeld_coefficient_mJ_per_K2_per_mol_of_atoms": 1.75, "density_g_per_cm3": 8.63, "volume_Å3_per_atom": 18.59, "magnetic_order": "none", "dimensions_of_bonding": 3, "is_polar": false, "nearest_neighbours_Å": {"Nb–Nb": 2.82, "Nb–In": 2.96}, "neighbours": {"Nb1": "14 Nb (8 at 2.91, 2 at 3.08 and 4 at 3.42 Å)", "Nb2": "10 Nb at 2.82 to 3.42 Å and 4 In at 2.96 Å", "Nb3": "13 Nb at 2.82 to 3.42 Å and 1 In at 3.16 Å", "In": "10 Nb (8 at 2.96 and 2 at 3.16 Å) and 4 In at 3.42 Å"}, "lowest_mixture_of_other_formulas": [{"formula": "Nb3In", "space_group": "P4/mmm", "share_of_atoms": 0.667, "formation_energy_eV_per_atom": -0.085, "structure_is_from": "Alexandria"}, {"formula": "Nb", "share_of_atoms": 0.333}], "energy_above_that_mixture_meV_per_atom": 15}, "notes_on_the_results": {"notes": ["The relaxed crystal is itself among the listed phases, one from Alexandria.", "No lower state came from starting with parallel spins."]}, "run_times": {"relaxation_and_ground_state": ["The learned potential PET-MAD, first guess at the structure, which DFT may not use (6 atoms): 15 s on 4 vCPUs (Intel Xeon).", "r²SCAN single point, 5 runs (6 atoms): from 6 s (300 k-points, light settings) to 11 s (768 k-points) on 4 vCPUs (AMD EPYC), summing to 43 s.", "r²SCAN relaxation (6 atoms, 324 k-points, 6 steps): 13 s on 4 vCPUs (AMD EPYC).", "r²SCAN single point with band energies (6 atoms, 384 k-points, bands at 205 k-points): 13 s on 4 vCPUs (AMD EPYC).", "Together these used 5.6 vCPU-minutes."]}}